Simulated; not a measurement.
{"material": "amorphous Hf₂Nb₂O₉ on 4H-SiC", "family": "amorphous insulators on GaN and silicon carbide", "design": {"channel": "4H-SiC", "host": "Hf", "guest": "Nb", "share": 0.5, "nitrogen": 0}, "what": "one periodic stack of amorphous Hf₂Nb₂O₉ and 4H-SiC(0001), with two interfaces", "formula": "Hf14Nb14C120H24O75Si120", "method": "Quenched from the melt with the learned potential PET-MAD, and partly relaxed in r²SCAN with the channel's inner planes held. The barriers use this stack's line-up, HSE06 edges for the channel, and dielectric-dependent PBE0 edges for the vibrating glass. The channel is two mirrored halves, whose backs are capped with hydrogen and face each other across a gap.", "check_against_measurements": {"summary": "Barriers for holes were compared with 18 photoemission values from three groups, mostly of simple oxides on GaN. A change of insulator within one group's values was 0.63 eV off, against 1.03 eV for predicting no change, but among the metal oxides alone it was hardly better than predicting no change. Barriers for electrons failed the same check (1.6 eV off, no better than no change), and oxynitrides, the interface's own dipole and the other properties are unchecked.", "properties": {"barrier for holes": {"bar": "missed, with an error in a change of 0.63 eV, where 0.5 was allowed and predicting no change gives 1.03", "least_change_taken_as_resolved": "0.65 eV"}}, "failed": {"barrier for electrons": "an error in a change of 1.63 eV, against a bar of 0.50 and 1.60 for predicting no change"}}, "known_limit": "Against 12 measured cases on GaN and SiC, ten of this method's conduction edges were within about 0.8 eV, as often high as low. MgO's was about 3 eV too low, and that of an oxide of Al and Ti 1.5 eV too high. So a change in the barrier for electrons between insulators was no better than predicting none.", "caveats": ["By our own rule, a cell is partly crystallised if its cations' strongest Bragg peak is over half a perfect crystal's. Glassy ones have 0.15 to 0.4 of it, and some lie between.", "The hybrid's gaps of these glasses can miss those of real films by about 2 eV either way. Silica's is 9.9 eV against a measured 8.9 (Afanas'ev and Stesmans, 2000), and MgO's barriers on GaN are 2.3 eV for holes and 0.1 for electrons, against a measured 1.2 and 2.8 (Supardan and colleagues, 2019)."], "against_photoemission": "This very pair wasn't compared. In the check's Al₂Hf₂O₇ on 4H-SiC, the insulator's conduction edge over the channel's valence edge is 0.24 eV below one group's measured value, and the barrier for holes is 1.01 eV above one group's measured value. In the check's HfO₂ on 4H-SiC, the insulator's conduction edge over the channel's valence edge is 0.23 eV above one group's measured value, and the barrier for holes is 0.57 eV above one group's measured value. This design may miss by another amount.", "quench_ps": 13.8, "partly_crystallised": false, "strongest_bragg_peak_of_the_cations": 0.31, "barriers_ev": {"electrons": -0.128, "holes": 2.475}, "r2scan_gap_at_one_k_point_ev": 1.964, "largest_force_left_ev_angstrom": 0.087, "structure_from_learned_potential": {"lattice_angstrom": [[9.228, 5.328, 0.0], [-9.228, 5.328, 0.0], [0.0, 0.0, 45.635]], "sites_fractional": [["Si", 0.9989, 0.5086, 0.6022], ["Si", 0.1681, 0.8391, 0.5995], ["Si", 0.9998, 0.0083, 0.6011], ["Si", 0.1691, 0.3401, 0.6013], ["Si", 0.3323, 0.6683, 0.6001], ["Si", 0.3345, 0.1719, 0.6008], ["Si", 0.4992, 0.5047, 0.599], ["Si", 0.6678, 0.8365, 0.598], ["Si", 0.5022, 0.0019, 0.6014], ["Si", 0.6614, 0.3361, 0.6022], ["Si", 0.8332, 0.6702, 0.6011], ["Si", 0.8274, 0.167, 0.6001], ["C", 0.1663, 0.6708, 0.5868], ["C", 0.3359, 0.0044, 0.5876], ["C", 0.1684, 0.1724, 0.5873], ["C", 0.3317, 0.5027, 0.5858], ["C", 0.499, 0.8354, 0.5864], ["C", 0.4993, 0.3368, 0.5865], ["C", 0.6685, 0.6696, 0.5864], ["C", 0.8336, 0.0043, 0.5856], ["C", 0.6636, 0.1708, 0.5872], ["C", 0.83, 0.5013, 0.5878], ["C", 0.9999, 0.8388, 0.5873], ["C", 0.999, 0.3379, 0.5887], ["Si", 0.1663, 0.667, 0.5455], ["Si", 0.3341, 0.0008, 0.5457], ["Si", 0.1671, 0.168, 0.5457], ["Si", 0.3325, 0.4999, 0.545], ["Si", 0.4995, 0.8338, 0.5452], ["Si", 0.5, 0.3336, 0.5454], ["Si", 0.6673, 0.667, 0.5451], ["Si", 0.8337, 0.0009, 0.5449], ["Si", 0.6659, 0.1675, 0.5457], ["Si", 0.8324, 0.4997, 0.546], ["Si", 0.9997, 0.8343, 0.5457], ["Si", 1.0, 0.3344, 0.5462], ["C", 0.1667, 0.5, 0.5317], ["C", 0.3333, 0.8333, 0.5317], ["C", 0.1667, 1.0, 0.5317], ["C", 0.3333, 0.3333, 0.5317], ["C", 0.5, 0.6667, 0.5317], ["C", 0.5, 0.1667, 0.5317], ["C", 0.6667, 0.5, 0.5317], ["C", 0.8333, 0.8333, 0.5317], ["C", 0.6667, 1.0, 0.5317], ["C", 0.8333, 0.3333, 0.5317], ["C", 0.0, 0.6667, 0.5317], ["C", 0.0, 0.1667, 0.5317], ["Si", 0.1667, 0.5, 0.4902], ["Si", 0.3333, 0.8333, 0.4902], ["Si", 0.1667, 1.0, 0.4902], ["Si", 0.3333, 0.3333, 0.4902], ["Si", 0.5, 0.6667, 0.4902], ["Si", 0.5, 0.1667, 0.4902], ["Si", 0.6667, 0.5, 0.4902], ["Si", 0.8333, 0.8333, 0.4902], ["Si", 0.6667, 1.0, 0.4902], ["Si", 0.8333, 0.3333, 0.4902], ["Si", 0.0, 0.6667, 0.4902], ["Si", 0.0, 0.1667, 0.4902], ["C", 0.1667, 0.6667, 0.4763], ["C", 0.3333, 0.0, 0.4763], ["C", 0.1667, 0.1667, 0.4763], ["C", 0.3333, 0.5, 0.4763], ["C", 0.5, 0.8333, 0.4763], ["C", 0.5, 0.3333, 0.4763], ["C", 0.6667, 0.6667, 0.4763], ["C", 0.8333, 0.0, 0.4763], ["C", 0.6667, 0.1667, 0.4763], ["C", 0.8333, 0.5, 0.4763], ["C", 0.0, 0.8333, 0.4763], ["C", 0.0, 0.3333, 0.4763], ["Si", 0.1667, 0.6667, 0.435], ["Si", 0.3333, 0.0, 0.435], ["Si", 0.1667, 0.1667, 0.435], ["Si", 0.3333, 0.5, 0.435], ["Si", 0.5, 0.8333, 0.435], ["Si", 0.5, 0.3333, 0.435], ["Si", 0.6667, 0.6667, 0.435], ["Si", 0.8333, 0.0, 0.435], ["Si", 0.6667, 0.1667, 0.435], ["Si", 0.8333, 0.5, 0.435], ["Si", 0.0, 0.8333, 0.435], ["Si", 0.0, 0.3333, 0.435], ["C", 1.0, 0.5, 0.4213], ["C", 0.1667, 0.8333, 0.4213], ["C", 0.0, 0.0, 0.4213], ["C", 0.1667, 0.3333, 0.4213], ["C", 0.3333, 0.6667, 0.4213], ["C", 0.3333, 0.1667, 0.4213], ["C", 0.5, 0.5, 0.4213], ["C", 0.6667, 0.8333, 0.4213], ["C", 0.5, 1.0, 0.4213], ["C", 0.6667, 0.3333, 0.4213], ["C", 0.8333, 0.6667, 0.4213], ["C", 0.8333, 0.1667, 0.4213], ["Si", 1.0, 0.5, 0.3798], ["Si", 0.1667, 0.8333, 0.3798], ["Si", 0.0, 0.0, 0.3798], ["Si", 0.1667, 0.3333, 0.3798], ["Si", 0.3333, 0.6667, 0.3798], ["Si", 0.3333, 0.1667, 0.3798], ["Si", 0.5, 0.5, 0.3798], ["Si", 0.6667, 0.8333, 0.3798], ["Si", 0.5, 1.0, 0.3798], ["Si", 0.6667, 0.3333, 0.3798], ["Si", 0.8333, 0.6667, 0.3798], ["Si", 0.8333, 0.1667, 0.3798], ["C", 0.1667, 0.6667, 0.366], ["C", 0.3333, 0.0, 0.366], ["C", 0.1667, 0.1667, 0.366], ["C", 0.3333, 0.5, 0.366], ["C", 0.5, 0.8333, 0.366], ["C", 0.5, 0.3333, 0.366], ["C", 0.6667, 0.6667, 0.366], ["C", 0.8333, 0.0, 0.366], ["C", 0.6667, 0.1667, 0.366], ["C", 0.8333, 0.5, 0.366], ["C", 0.0, 0.8333, 0.366], ["C", 0.0, 0.3333, 0.366], ["H", 0.1667, 0.6667, 0.3425], ["H", 0.3333, 0.0, 0.3425], ["H", 0.1667, 0.1667, 0.3425], ["H", 0.3333, 0.5, 0.3425], ["H", 0.5, 0.8333, 0.3425], ["H", 0.5, 0.3333, 0.3425], ["H", 0.6667, 0.6667, 0.3425], ["H", 0.8333, 0.0, 0.3425], ["H", 0.6667, 0.1667, 0.3425], ["H", 0.8333, 0.5, 0.3425], ["H", 0.0, 0.8333, 0.3425], ["H", 0.0, 0.3333, 0.3425], ["Si", 0.0002, 0.5002, 0.9994], ["Si", 0.1667, 0.8345, 0.0001], ["Si", 0.9996, 0.9983, 0.001], ["Si", 0.1667, 0.3347, 0.9998], ["Si", 0.3349, 0.667, 0.9999], ["Si", 0.3364, 0.1711, 0.9993], ["Si", 0.5045, 0.5024, 0.003], ["Si", 0.6698, 0.8322, 0.9998], ["Si", 0.501, 0.0015, 0.9982], ["Si", 0.6657, 0.33, 0.9979], ["Si", 0.8319, 0.6656, 0.001], ["Si", 0.8338, 0.1634, 0.9989], ["C", 0.1676, 0.6671, 0.0138], ["C", 0.3342, 0.0023, 0.0128], ["C", 0.1677, 0.1675, 0.0133], ["C", 0.3342, 0.5005, 0.0141], ["C", 0.5022, 0.8343, 0.0125], ["C", 0.5025, 0.3335, 0.0142], ["C", 0.6683, 0.6686, 0.0154], ["C", 0.8332, 0.9987, 0.0143], ["C", 0.6681, 0.166, 0.0129], ["C", 0.8324, 0.4976, 0.0129], ["C", 0.0002, 0.832, 0.0141], ["C", 0.9995, 0.3329, 0.0129], ["Si", 0.1668, 0.6667, 0.055], ["Si", 0.3337, 0.0007, 0.0546], ["Si", 0.1671, 0.167, 0.0549], ["Si", 0.333, 0.5001, 0.0554], ["Si", 0.5006, 0.8339, 0.0545], ["Si", 0.5006, 0.3328, 0.0553], ["Si", 0.6672, 0.6675, 0.0559], ["Si", 0.8329, 0.9998, 0.0552], ["Si", 0.6669, 0.1666, 0.0544], ["Si", 0.8329, 0.499, 0.0547], ["Si", 0.0001, 0.833, 0.0553], ["Si", 0.9996, 0.3331, 0.0547], ["C", 0.1667, 0.5, 0.0688], ["C", 0.3333, 0.8333, 0.0688], ["C", 0.1667, 1.0, 0.0688], ["C", 0.3333, 0.3333, 0.0688], ["C", 0.5, 0.6667, 0.0688], ["C", 0.5, 0.1667, 0.0688], ["C", 0.6667, 0.5, 0.0688], ["C", 0.8333, 0.8333, 0.0688], ["C", 0.6667, 1.0, 0.0688], ["C", 0.8333, 0.3333, 0.0688], ["C", 0.0, 0.6667, 0.0688], ["C", 0.0, 0.1667, 0.0688], ["Si", 0.1667, 0.5, 0.1103], ["Si", 0.3333, 0.8333, 0.1103], ["Si", 0.1667, 1.0, 0.1103], ["Si", 0.3333, 0.3333, 0.1103], ["Si", 0.5, 0.6667, 0.1103], ["Si", 0.5, 0.1667, 0.1103], ["Si", 0.6667, 0.5, 0.1103], ["Si", 0.8333, 0.8333, 0.1103], ["Si", 0.6667, 1.0, 0.1103], ["Si", 0.8333, 0.3333, 0.1103], ["Si", 0.0, 0.6667, 0.1103], ["Si", 0.0, 0.1667, 0.1103], ["C", 0.1667, 0.6667, 0.1242], ["C", 0.3333, 0.0, 0.1242], ["C", 0.1667, 0.1667, 0.1242], ["C", 0.3333, 0.5, 0.1242], ["C", 0.5, 0.8333, 0.1242], ["C", 0.5, 0.3333, 0.1242], ["C", 0.6667, 0.6667, 0.1242], ["C", 0.8333, 0.0, 0.1242], ["C", 0.6667, 0.1667, 0.1242], ["C", 0.8333, 0.5, 0.1242], ["C", 0.0, 0.8333, 0.1242], ["C", 0.0, 0.3333, 0.1242], ["Si", 0.1667, 0.6667, 0.1655], ["Si", 0.3333, 0.0, 0.1655], ["Si", 0.1667, 0.1667, 0.1655], ["Si", 0.3333, 0.5, 0.1655], ["Si", 0.5, 0.8333, 0.1655], ["Si", 0.5, 0.3333, 0.1655], ["Si", 0.6667, 0.6667, 0.1655], ["Si", 0.8333, 0.0, 0.1655], ["Si", 0.6667, 0.1667, 0.1655], ["Si", 0.8333, 0.5, 0.1655], ["Si", 0.0, 0.8333, 0.1655], ["Si", 0.0, 0.3333, 0.1655], ["C", 1.0, 0.5, 0.1792], ["C", 0.1667, 0.8333, 0.1792], ["C", 0.0, 0.0, 0.1792], ["C", 0.1667, 0.3333, 0.1792], ["C", 0.3333, 0.6667, 0.1792], ["C", 0.3333, 0.1667, 0.1792], ["C", 0.5, 0.5, 0.1792], ["C", 0.6667, 0.8333, 0.1792], ["C", 0.5, 1.0, 0.1792], ["C", 0.6667, 0.3333, 0.1792], ["C", 0.8333, 0.6667, 0.1792], ["C", 0.8333, 0.1667, 0.1792], ["Si", 1.0, 0.5, 0.2207], ["Si", 0.1667, 0.8333, 0.2207], ["Si", 0.0, 0.0, 0.2207], ["Si", 0.1667, 0.3333, 0.2207], ["Si", 0.3333, 0.6667, 0.2207], ["Si", 0.3333, 0.1667, 0.2207], ["Si", 0.5, 0.5, 0.2207], ["Si", 0.6667, 0.8333, 0.2207], ["Si", 0.5, 1.0, 0.2207], ["Si", 0.6667, 0.3333, 0.2207], ["Si", 0.8333, 0.6667, 0.2207], ["Si", 0.8333, 0.1667, 0.2207], ["C", 0.1667, 0.6667, 0.2345], ["C", 0.3333, 0.0, 0.2345], ["C", 0.1667, 0.1667, 0.2345], ["C", 0.3333, 0.5, 0.2345], ["C", 0.5, 0.8333, 0.2345], ["C", 0.5, 0.3333, 0.2345], ["C", 0.6667, 0.6667, 0.2345], ["C", 0.8333, 0.0, 0.2345], ["C", 0.6667, 0.1667, 0.2345], ["C", 0.8333, 0.5, 0.2345], ["C", 0.0, 0.8333, 0.2345], ["C", 0.0, 0.3333, 0.2345], ["H", 0.1667, 0.6667, 0.258], ["H", 0.3333, 0.0, 0.258], ["H", 0.1667, 0.1667, 0.258], ["H", 0.3333, 0.5, 0.258], ["H", 0.5, 0.8333, 0.258], ["H", 0.5, 0.3333, 0.258], ["H", 0.6667, 0.6667, 0.258], ["H", 0.8333, 0.0, 0.258], ["H", 0.6667, 0.1667, 0.258], ["H", 0.8333, 0.5, 0.258], ["H", 0.0, 0.8333, 0.258], ["H", 0.0, 0.3333, 0.258], ["O", 0.2769, 0.853, 0.8393], ["O", 0.8123, 0.6622, 0.9658], ["O", 0.4774, 0.1645, 0.7525], ["Hf", 0.9833, 0.179, 0.6618], ["O", 0.64, 0.7117, 0.8056], ["O", 0.1625, 0.8269, 0.9642], ["O", 0.4601, 0.3052, 0.8395], ["O", 0.7464, 0.2898, 0.7742], ["O", 0.2803, 0.2597, 0.9026], ["O", 0.1136, 0.1922, 0.694], ["O", 0.6816, 0.1226, 0.9086], ["O", 0.5166, 0.9967, 0.6376], ["O", 0.7971, 0.0328, 0.7894], ["O", 0.3455, 0.1787, 0.6368], ["O", 0.0824, 0.0804, 0.7504], ["O", 0.7949, 0.0257, 0.6842], ["Nb", 0.1751, 0.0355, 0.8972], ["O", 0.0112, 0.5116, 0.9634], ["Hf", 0.8564, 0.0014, 0.9384], ["O", 0.135, 0.5584, 0.8422], ["O", 0.0019, 0.0346, 0.6362], ["O", 0.8684, 0.8601, 0.852], ["O", 0.2062, 0.9429, 0.7366], ["O", 0.3751, 0.6484, 0.7901], ["Nb", 0.6742, 0.6454, 0.9363], ["O", 0.6075, 0.1627, 0.8466], ["O", 0.6366, 0.3318, 0.6386], ["O", 0.5523, 0.6956, 0.7418], ["O", 0.4895, 0.5268, 0.9148], ["O", 0.2712, 0.0786, 0.7985], ["O", 0.8599, 0.4705, 0.7237], ["O", 0.9235, 0.619, 0.8546], ["Hf", 0.1154, 0.0216, 0.7068], ["O", 0.9904, 0.8426, 0.6857], ["O", 0.3417, 0.4, 0.7664], ["O", 0.3302, 0.0301, 0.9148], ["O", 0.4949, 0.9403, 0.6981], ["Hf", 0.6696, 0.3584, 0.7442], ["O", 0.4437, 0.3973, 0.684], ["O", 0.1044, 0.2747, 0.8096], ["O", 0.0548, 0.8219, 0.8898], ["O", 0.1797, 0.3443, 0.9638], ["Nb", 0.106, 0.3671, 0.8459], ["O", 0.4902, 0.0071, 0.8022], ["Nb", 0.4611, 0.3916, 0.8748], ["O", 0.8112, 0.1498, 0.6356], ["O", 0.5803, 0.2348, 0.7023], ["O", 0.3272, 0.6651, 0.9638], ["O", 0.3311, 0.6555, 0.6356], ["O", 0.0027, 0.5432, 0.6373], ["Hf", 0.3404, 0.3556, 0.9411], ["O", 0.3175, 0.0831, 0.691], ["O", 0.3495, 0.1971, 0.9632], ["O", 0.0952, 0.6595, 0.6926], ["Hf", 0.7726, 0.1611, 0.8691], ["O", 0.1843, 0.6668, 0.899], ["O", 0.6343, 0.5754, 0.8639], ["O", 0.5385, 0.3055, 0.8992], ["O", 0.8381, 0.1463, 0.9634], ["Nb", 0.8254, 0.699, 0.8761], ["O", 0.6284, 0.4994, 0.7642], ["Nb", 0.7883, 0.8916, 0.8167], ["O", 0.1654, 0.8413, 0.6362], ["O", 0.9912, 0.267, 0.8781], ["Hf", 0.4008, 0.095, 0.8341], ["O", 0.1395, 0.7788, 0.784], ["O", 0.7223, 0.9906, 0.8437], ["Hf", 0.3351, 0.8066, 0.7931], ["Hf", 0.36, 0.525, 0.6625], ["O", 0.4976, 0.0089, 0.9629], ["Nb", 0.4841, 0.267, 0.6681], ["O", 0.6512, 0.3144, 0.9623], ["Hf", 0.4248, 0.7377, 0.7176], ["Nb", 0.5097, 0.5813, 0.7745], ["Nb", 0.0156, 0.7116, 0.6602], ["Hf", 0.7156, 0.1532, 0.8053], ["O", 0.8472, 0.6751, 0.6372], ["O", 0.4932, 0.509, 0.6342], ["O", 0.2904, 0.4169, 0.8588], ["Nb", 0.1234, 0.9446, 0.7771], ["O", 0.5222, 0.7325, 0.68], ["O", 0.9661, 0.3422, 0.6836], ["O", 0.9501, 0.8913, 0.7963], ["O", 0.0662, 0.3945, 0.7466], ["O", 0.9918, 0.9911, 0.9655], ["Hf", 0.1327, 0.2784, 0.7674], ["Nb", 0.4123, 0.0347, 0.7231], ["O", 0.877, 0.2854, 0.8318], ["O", 0.7784, 0.5866, 0.9125], ["Nb", 0.1267, 0.7086, 0.8636], ["O", 0.7565, 0.8109, 0.9109], ["O", 0.229, 0.0668, 0.8587], ["Nb", 0.6268, 0.937, 0.6632], ["O", 0.6836, 0.8248, 0.9633], ["O", 0.174, 0.3503, 0.6383], ["O", 0.0131, 0.0525, 0.9095], ["Hf", 0.542, 0.159, 0.9314], ["O", 0.6719, 0.8457, 0.6337], ["Nb", 0.0302, 0.4741, 0.7118], ["O", 0.3871, 0.8575, 0.7485], ["O", 0.265, 0.5519, 0.7026], ["O", 0.5133, 0.5106, 0.967], ["Hf", 0.1711, 0.6731, 0.943]]}, "structure_after_r2scan": {"lattice_angstrom": [[9.228, 5.328, 0.0], [-9.228, 5.328, 0.0], [0.0, 0.0, 45.635]], "sites_fractional": [["Si", 0.9981, 0.5048, 0.6017], ["Si", 0.1671, 0.8357, 0.5996], ["Si", 0.9991, 0.0043, 0.6007], ["Si", 0.1681, 0.3365, 0.6011], ["Si", 0.3316, 0.6653, 0.6002], ["Si", 0.3335, 0.1686, 0.6008], ["Si", 0.4991, 0.5026, 0.599], ["Si", 0.6676, 0.8336, 0.5978], ["Si", 0.502, 0.9989, 0.6015], ["Si", 0.6608, 0.3333, 0.602], ["Si", 0.833, 0.6674, 0.6007], ["Si", 0.8276, 0.1645, 0.6001], ["C", 0.1661, 0.6683, 0.5868], ["C", 0.3353, 0.0015, 0.5879], ["C", 0.1677, 0.1693, 0.5872], ["C", 0.3313, 0.5001, 0.5858], ["C", 0.4986, 0.8328, 0.5865], ["C", 0.4985, 0.3343, 0.5866], ["C", 0.6681, 0.6673, 0.5862], ["C", 0.8331, 0.0017, 0.5856], ["C", 0.6636, 0.1683, 0.5874], ["C", 0.8294, 0.4985, 0.5876], ["C", 0.9997, 0.8361, 0.5872], ["C", 0.9986, 0.3352, 0.5886], ["Si", 0.1664, 0.6666, 0.5455], ["Si", 0.334, 0.0002, 0.5457], ["Si", 0.1671, 0.1675, 0.5456], ["Si", 0.3324, 0.4995, 0.545], ["Si", 0.4993, 0.8333, 0.5452], ["Si", 0.4998, 0.3332, 0.5454], ["Si", 0.6673, 0.6665, 0.545], ["Si", 0.8336, 0.0004, 0.5449], ["Si", 0.6658, 0.1671, 0.5457], ["Si", 0.8321, 0.4991, 0.5459], ["Si", 0.9996, 0.8338, 0.5456], ["Si", 0.9999, 0.3339, 0.5461], ["C", 0.1667, 0.5, 0.5317], ["C", 0.3333, 0.8333, 0.5317], ["C", 0.1667, 1.0, 0.5317], ["C", 0.3333, 0.3333, 0.5317], ["C", 0.5, 0.6667, 0.5317], ["C", 0.5, 0.1667, 0.5317], ["C", 0.6667, 0.5, 0.5317], ["C", 0.8333, 0.8333, 0.5317], ["C", 0.6667, 1.0, 0.5317], ["C", 0.8333, 0.3333, 0.5317], ["C", 0.0, 0.6667, 0.5317], ["C", 0.0, 0.1667, 0.5317], ["Si", 0.1667, 0.5, 0.4902], ["Si", 0.3333, 0.8333, 0.4902], ["Si", 0.1667, 1.0, 0.4902], ["Si", 0.3333, 0.3333, 0.4902], ["Si", 0.5, 0.6667, 0.4902], ["Si", 0.5, 0.1667, 0.4902], ["Si", 0.6667, 0.5, 0.4902], ["Si", 0.8333, 0.8333, 0.4902], ["Si", 0.6667, 1.0, 0.4902], ["Si", 0.8333, 0.3333, 0.4902], ["Si", 0.0, 0.6667, 0.4902], ["Si", 0.0, 0.1667, 0.4902], ["C", 0.1667, 0.6667, 0.4763], ["C", 0.3333, 0.0, 0.4763], ["C", 0.1667, 0.1667, 0.4763], ["C", 0.3333, 0.5, 0.4763], ["C", 0.5, 0.8333, 0.4763], ["C", 0.5, 0.3333, 0.4763], ["C", 0.6667, 0.6667, 0.4763], ["C", 0.8333, 0.0, 0.4763], ["C", 0.6667, 0.1667, 0.4763], ["C", 0.8333, 0.5, 0.4763], ["C", 0.0, 0.8333, 0.4763], ["C", 0.0, 0.3333, 0.4763], ["Si", 0.1667, 0.6667, 0.435], ["Si", 0.3333, 0.0, 0.435], ["Si", 0.1667, 0.1667, 0.435], ["Si", 0.3333, 0.5, 0.435], ["Si", 0.5, 0.8333, 0.435], ["Si", 0.5, 0.3333, 0.435], ["Si", 0.6667, 0.6667, 0.435], ["Si", 0.8333, 0.0, 0.435], ["Si", 0.6667, 0.1667, 0.435], ["Si", 0.8333, 0.5, 0.435], ["Si", 0.0, 0.8333, 0.435], ["Si", 0.0, 0.3333, 0.435], ["C", 1.0, 0.5, 0.4213], ["C", 0.1667, 0.8333, 0.4213], ["C", 0.0, 0.0, 0.4213], ["C", 0.1667, 0.3333, 0.4213], ["C", 0.3333, 0.6667, 0.4213], ["C", 0.3333, 0.1667, 0.4213], ["C", 0.5, 0.5, 0.4213], ["C", 0.6667, 0.8333, 0.4213], ["C", 0.5, 1.0, 0.4213], ["C", 0.6667, 0.3333, 0.4213], ["C", 0.8333, 0.6667, 0.4213], ["C", 0.8333, 0.1667, 0.4213], ["Si", 1.0, 0.5, 0.3798], ["Si", 0.1667, 0.8333, 0.3798], ["Si", 0.0, 0.0, 0.3798], ["Si", 0.1667, 0.3333, 0.3798], ["Si", 0.3333, 0.6667, 0.3798], ["Si", 0.3333, 0.1667, 0.3798], ["Si", 0.5, 0.5, 0.3798], ["Si", 0.6667, 0.8333, 0.3798], ["Si", 0.5, 1.0, 0.3798], ["Si", 0.6667, 0.3333, 0.3798], ["Si", 0.8333, 0.6667, 0.3798], ["Si", 0.8333, 0.1667, 0.3798], ["C", 0.1667, 0.6667, 0.366], ["C", 0.3333, 0.0, 0.366], ["C", 0.1667, 0.1667, 0.366], ["C", 0.3333, 0.5, 0.366], ["C", 0.5, 0.8333, 0.366], ["C", 0.5, 0.3333, 0.366], ["C", 0.6667, 0.6667, 0.366], ["C", 0.8333, 0.0, 0.366], ["C", 0.6667, 0.1667, 0.366], ["C", 0.8333, 0.5, 0.366], ["C", 0.0, 0.8333, 0.366], ["C", 0.0, 0.3333, 0.366], ["H", 0.1667, 0.6667, 0.3425], ["H", 0.3333, 0.0, 0.3425], ["H", 0.1667, 0.1667, 0.3425], ["H", 0.3333, 0.5, 0.3425], ["H", 0.5, 0.8333, 0.3425], ["H", 0.5, 0.3333, 0.3425], ["H", 0.6667, 0.6667, 0.3425], ["H", 0.8333, 0.0, 0.3425], ["H", 0.6667, 0.1667, 0.3425], ["H", 0.8333, 0.5, 0.3425], ["H", 0.0, 0.8333, 0.3425], ["H", 0.0, 0.3333, 0.3425], ["Si", 0.9999, 0.4985, 0.9994], ["Si", 0.166, 0.833, 0.0002], ["Si", 0.9986, 0.9968, 0.0012], ["Si", 0.1669, 0.3327, 0.9997], ["Si", 0.3343, 0.6654, 0.0002], ["Si", 0.3352, 0.1683, 0.9998], ["Si", 0.5035, 0.5007, 0.003], ["Si", 0.6696, 0.8305, 0.9997], ["Si", 0.501, 0.9984, 0.9991], ["Si", 0.6649, 0.3269, 0.998], ["Si", 0.8316, 0.6635, 0.0013], ["Si", 0.834, 0.1615, 0.999], ["C", 0.1672, 0.6658, 0.0138], ["C", 0.3341, 0.0002, 0.0129], ["C", 0.167, 0.1657, 0.0134], ["C", 0.3338, 0.499, 0.014], ["C", 0.502, 0.8319, 0.0126], ["C", 0.5022, 0.3322, 0.014], ["C", 0.6678, 0.6667, 0.0152], ["C", 0.8325, 0.997, 0.0144], ["C", 0.6681, 0.1642, 0.013], ["C", 0.8319, 0.4955, 0.0127], ["C", 0.9997, 0.8307, 0.0141], ["C", 0.9997, 0.3315, 0.0126], ["Si", 0.1666, 0.6664, 0.0551], ["Si", 0.3335, 0.0002, 0.0547], ["Si", 0.1668, 0.1666, 0.055], ["Si", 0.3329, 0.4998, 0.0553], ["Si", 0.5007, 0.8333, 0.0547], ["Si", 0.5007, 0.3327, 0.0552], ["Si", 0.667, 0.6672, 0.0559], ["Si", 0.8325, 0.9993, 0.0553], ["Si", 0.6671, 0.1664, 0.0545], ["Si", 0.8327, 0.4984, 0.0547], ["Si", 0.9999, 0.8327, 0.0553], ["Si", 0.9997, 0.3328, 0.0546], ["C", 0.1667, 0.5, 0.0688], ["C", 0.3333, 0.8333, 0.0688], ["C", 0.1667, 1.0, 0.0688], ["C", 0.3333, 0.3333, 0.0688], ["C", 0.5, 0.6667, 0.0688], ["C", 0.5, 0.1667, 0.0688], ["C", 0.6667, 0.5, 0.0688], ["C", 0.8333, 0.8333, 0.0688], ["C", 0.6667, 1.0, 0.0688], ["C", 0.8333, 0.3333, 0.0688], ["C", 0.0, 0.6667, 0.0688], ["C", 0.0, 0.1667, 0.0688], ["Si", 0.1667, 0.5, 0.1103], ["Si", 0.3333, 0.8333, 0.1103], ["Si", 0.1667, 1.0, 0.1103], ["Si", 0.3333, 0.3333, 0.1103], ["Si", 0.5, 0.6667, 0.1103], ["Si", 0.5, 0.1667, 0.1103], ["Si", 0.6667, 0.5, 0.1103], ["Si", 0.8333, 0.8333, 0.1103], ["Si", 0.6667, 1.0, 0.1103], ["Si", 0.8333, 0.3333, 0.1103], ["Si", 0.0, 0.6667, 0.1103], ["Si", 0.0, 0.1667, 0.1103], ["C", 0.1667, 0.6667, 0.1242], ["C", 0.3333, 0.0, 0.1242], ["C", 0.1667, 0.1667, 0.1242], ["C", 0.3333, 0.5, 0.1242], ["C", 0.5, 0.8333, 0.1242], ["C", 0.5, 0.3333, 0.1242], ["C", 0.6667, 0.6667, 0.1242], ["C", 0.8333, 0.0, 0.1242], ["C", 0.6667, 0.1667, 0.1242], ["C", 0.8333, 0.5, 0.1242], ["C", 0.0, 0.8333, 0.1242], ["C", 0.0, 0.3333, 0.1242], ["Si", 0.1667, 0.6667, 0.1655], ["Si", 0.3333, 0.0, 0.1655], ["Si", 0.1667, 0.1667, 0.1655], ["Si", 0.3333, 0.5, 0.1655], ["Si", 0.5, 0.8333, 0.1655], ["Si", 0.5, 0.3333, 0.1655], ["Si", 0.6667, 0.6667, 0.1655], ["Si", 0.8333, 0.0, 0.1655], ["Si", 0.6667, 0.1667, 0.1655], ["Si", 0.8333, 0.5, 0.1655], ["Si", 0.0, 0.8333, 0.1655], ["Si", 0.0, 0.3333, 0.1655], ["C", 1.0, 0.5, 0.1792], ["C", 0.1667, 0.8333, 0.1792], ["C", 0.0, 0.0, 0.1792], ["C", 0.1667, 0.3333, 0.1792], ["C", 0.3333, 0.6667, 0.1792], ["C", 0.3333, 0.1667, 0.1792], ["C", 0.5, 0.5, 0.1792], ["C", 0.6667, 0.8333, 0.1792], ["C", 0.5, 1.0, 0.1792], ["C", 0.6667, 0.3333, 0.1792], ["C", 0.8333, 0.6667, 0.1792], ["C", 0.8333, 0.1667, 0.1792], ["Si", 1.0, 0.5, 0.2207], ["Si", 0.1667, 0.8333, 0.2207], ["Si", 0.0, 0.0, 0.2207], ["Si", 0.1667, 0.3333, 0.2207], ["Si", 0.3333, 0.6667, 0.2207], ["Si", 0.3333, 0.1667, 0.2207], ["Si", 0.5, 0.5, 0.2207], ["Si", 0.6667, 0.8333, 0.2207], ["Si", 0.5, 1.0, 0.2207], ["Si", 0.6667, 0.3333, 0.2207], ["Si", 0.8333, 0.6667, 0.2207], ["Si", 0.8333, 0.1667, 0.2207], ["C", 0.1667, 0.6667, 0.2345], ["C", 0.3333, 0.0, 0.2345], ["C", 0.1667, 0.1667, 0.2345], ["C", 0.3333, 0.5, 0.2345], ["C", 0.5, 0.8333, 0.2345], ["C", 0.5, 0.3333, 0.2345], ["C", 0.6667, 0.6667, 0.2345], ["C", 0.8333, 0.0, 0.2345], ["C", 0.6667, 0.1667, 0.2345], ["C", 0.8333, 0.5, 0.2345], ["C", 0.0, 0.8333, 0.2345], ["C", 0.0, 0.3333, 0.2345], ["H", 0.1667, 0.6667, 0.258], ["H", 0.3333, 0.0, 0.258], ["H", 0.1667, 0.1667, 0.258], ["H", 0.3333, 0.5, 0.258], ["H", 0.5, 0.8333, 0.258], ["H", 0.5, 0.3333, 0.258], ["H", 0.6667, 0.6667, 0.258], ["H", 0.8333, 0.0, 0.258], ["H", 0.6667, 0.1667, 0.258], ["H", 0.8333, 0.5, 0.258], ["H", 0.0, 0.8333, 0.258], ["H", 0.0, 0.3333, 0.258], ["O", 0.2773, 0.8299, 0.8388], ["O", 0.8123, 0.6586, 0.9658], ["O", 0.4744, 0.1443, 0.753], ["Hf", 0.9828, 0.1692, 0.6616], ["O", 0.6356, 0.6864, 0.8058], ["O", 0.1618, 0.8253, 0.9641], ["O", 0.465, 0.2852, 0.8392], ["O", 0.744, 0.2639, 0.7742], ["O", 0.2923, 0.2434, 0.9031], ["O", 0.1092, 0.177, 0.6942], ["O", 0.6929, 0.0981, 0.91], ["O", 0.5163, 0.9918, 0.6378], ["O", 0.7954, 0.0079, 0.7893], ["O", 0.3421, 0.1718, 0.6369], ["O", 0.0827, 0.0627, 0.7505], ["O", 0.7929, 0.0185, 0.6842], ["Nb", 0.1838, 0.0202, 0.8993], ["O", 0.0116, 0.5103, 0.9633], ["Hf", 0.8549, 0.9976, 0.9381], ["O", 0.1354, 0.5336, 0.8439], ["O", 0.0007, 0.0268, 0.6359], ["O", 0.8742, 0.8405, 0.851], ["O", 0.204, 0.924, 0.736], ["O", 0.3751, 0.6307, 0.7884], ["Nb", 0.6764, 0.6397, 0.9365], ["O", 0.6067, 0.1362, 0.8471], ["O", 0.6349, 0.3269, 0.6386], ["O", 0.5571, 0.6769, 0.7414], ["O", 0.4976, 0.5095, 0.9136], ["O", 0.265, 0.0518, 0.799], ["O", 0.8592, 0.4513, 0.7247], ["O", 0.9277, 0.5988, 0.8561], ["Hf", 0.1127, 0.0069, 0.7067], ["O", 0.9863, 0.8287, 0.6861], ["O", 0.3408, 0.3804, 0.7655], ["O", 0.341, 0.0159, 0.9165], ["O", 0.497, 0.93, 0.6986], ["Hf", 0.669, 0.3367, 0.7446], ["O", 0.4417, 0.3855, 0.6834], ["O", 0.1041, 0.2556, 0.8088], ["O", 0.0627, 0.8046, 0.8905], ["O", 0.182, 0.3407, 0.9636], ["Nb", 0.1071, 0.3428, 0.8461], ["O", 0.4912, 0.9874, 0.8019], ["Nb", 0.4694, 0.3721, 0.875], ["O", 0.8134, 0.1472, 0.6357], ["O", 0.5769, 0.2212, 0.7026], ["O", 0.3261, 0.6641, 0.9639], ["O", 0.3293, 0.6502, 0.6358], ["O", 0.0001, 0.5346, 0.6371], ["Hf", 0.3414, 0.3479, 0.9414], ["O", 0.3149, 0.0703, 0.6909], ["O", 0.3467, 0.1915, 0.9637], ["O", 0.0902, 0.646, 0.6924], ["Hf", 0.7731, 0.1352, 0.8691], ["O", 0.1923, 0.65, 0.8996], ["O", 0.6433, 0.5572, 0.8639], ["O", 0.5504, 0.2858, 0.8975], ["O", 0.8375, 0.1423, 0.9635], ["Nb", 0.8324, 0.6837, 0.877], ["O", 0.6275, 0.4774, 0.7642], ["Nb", 0.7868, 0.8658, 0.8164], ["O", 0.1622, 0.8343, 0.6364], ["O", 0.9921, 0.2388, 0.8781], ["Hf", 0.4017, 0.0743, 0.8342], ["O", 0.1382, 0.7566, 0.7832], ["O", 0.7209, 0.9642, 0.8437], ["Hf", 0.3347, 0.7876, 0.7926], ["Hf", 0.3579, 0.5176, 0.6618], ["O", 0.5013, 0.0008, 0.9635], ["Nb", 0.4822, 0.2553, 0.6678], ["O", 0.6502, 0.3067, 0.9621], ["Hf", 0.4315, 0.7258, 0.718], ["Nb", 0.5098, 0.5601, 0.7738], ["Nb", 0.0119, 0.7001, 0.6596], ["Hf", 0.7158, 0.1289, 0.8054], ["O", 0.8466, 0.6707, 0.6368], ["O", 0.4941, 0.5084, 0.6342], ["O", 0.2901, 0.3895, 0.8584], ["Nb", 0.1201, 0.9206, 0.7766], ["O", 0.5233, 0.7244, 0.6797], ["O", 0.9709, 0.3361, 0.6831], ["O", 0.9436, 0.8636, 0.7946], ["O", 0.0681, 0.3783, 0.7461], ["O", 0.9883, 0.9896, 0.9658], ["Hf", 0.1316, 0.26, 0.7668], ["Nb", 0.4096, 0.0194, 0.7227], ["O", 0.876, 0.2611, 0.8323], ["O", 0.7817, 0.5763, 0.9133], ["Nb", 0.1313, 0.6888, 0.8644], ["O", 0.7582, 0.801, 0.9103], ["O", 0.2375, 0.0469, 0.8605], ["Nb", 0.6258, 0.929, 0.6629], ["O", 0.6842, 0.8222, 0.9628], ["O", 0.1727, 0.3435, 0.6382], ["O", 0.0206, 0.0336, 0.9107], ["Hf", 0.5549, 0.1459, 0.932], ["O", 0.6723, 0.8391, 0.6337], ["Nb", 0.0322, 0.4638, 0.712], ["O", 0.3877, 0.8425, 0.7484], ["O", 0.2679, 0.5447, 0.7031], ["O", 0.5112, 0.5079, 0.9666], ["Hf", 0.171, 0.6712, 0.9433]]}, "definitions": "The barrier for holes is the channel's valence edge less the insulator's, and that for electrons is the insulator's conduction edge less the channel's. By our own rule, the glass's valence edge passes over one filled level for every 20 anions, which in oxides usually puts it 0.2 to 0.7 eV under the highest, and with nitrogen can put it further. Its conduction edge passes over up to as many empty levels that are spread over fewer than ten atoms.", "run_times": ["r²SCAN and HSE06 on the channel's crystal (8 atoms): 8 s on 16 vCPUs (Intel Xeon).", "melt, quench and vibrations of the glass with PET-MAD, 6 runs (104 atoms): 812 to 905 s each on 4 vCPUs (Intel Xeon).", "r²SCAN relaxation of the glass in the DFT code, 6 runs (104 atoms): 256 to 833 s each on 16 vCPUs (AMD EPYC, Intel Xeon).", "levels of the glass in the DFT code, once with HSE06 and twice with dielectric-dependent PBE0, 6 runs (104 atoms): 394 to 778 s each on 16 vCPUs (AMD EPYC, Intel Xeon).", "melt and quench of the insulator on the channel with PET-MAD, 10 runs (271 atoms): 576 to 1,947 s each on 16 vCPUs (AMD EPYC, Intel Xeon).", "r²SCAN relaxation of the stack in the DFT code, 10 runs (367 atoms): 253 to 1,104 s each on 16 vCPUs (AMD EPYC, Intel Xeon)."]}